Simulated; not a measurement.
{"material": "amorphous Sc₀.₉La₀.₁O₀.₉₁N₀.₃₉ on GaN", "family": "amorphous insulators on GaN and silicon carbide", "design": {"channel": "GaN", "host": "Sc", "guest": "La", "share": 0.1, "nitrogen": 0.3}, "what": "one cell of amorphous Sc₀.₉La₀.₁O₀.₉₁N₀.₃₉", "formula": "La5Sc41N18O42", "method": "Quenched from the melt with the learned potential PET-MAD, which also gave the vibrations, and relaxed with its cell in r²SCAN (our DFT code). The gap with vibrations is from one snapshot, so its difference from the gap at rest is noisy. A gap is at Γ. It passes over one filled level for every 20 anions, and up to as many empty ones that are spread over fewer than ten atoms. The optical permittivity is from r²SCAN in VASP.", "check_against_measurements": {"summary": "Barriers for holes were compared with 18 photoemission values from three groups, mostly of simple oxides on GaN. A change of insulator within one group's values was 0.63 eV off, against 1.03 eV for predicting no change, but among the metal oxides alone it was hardly better than predicting no change. Barriers for electrons failed the same check (1.6 eV off, no better than no change), and oxynitrides, the interface's own dipole and the other properties are unchecked.", "properties": {"barrier for holes": {"bar": "missed, with an error in a change of 0.63 eV, where 0.5 was allowed and predicting no change gives 1.03", "least_change_taken_as_resolved": "0.65 eV"}}, "failed": {"barrier for electrons": "an error in a change of 1.63 eV, against a bar of 0.50 and 1.60 for predicting no change"}}, "known_limit": "Against 12 measured cases on GaN and SiC, ten of this method's conduction edges were within about 0.8 eV, as often high as low. MgO's was about 3 eV too low, and that of an oxide of Al and Ti 1.5 eV too high. So a change in the barrier for electrons between insulators was no better than predicting none.", "caveats": ["By our own rule, a cell is partly crystallised if its cations' strongest Bragg peak is over half a perfect crystal's. Glassy ones have 0.15 to 0.4 of it, and some lie between.", "The hybrid's gaps of these glasses can miss those of real films by about 2 eV either way. Silica's is 9.9 eV against a measured 8.9 (Afanas'ev and Stesmans, 2000), and MgO's barriers on GaN are 2.3 eV for holes and 0.1 for electrons, against a measured 1.2 and 2.8 (Supardan and colleagues, 2019)."], "quench_ps": 14.4, "partly_crystallised": false, "gap_ev": {"r2scan": 3.017, "hse06": 3.924, "dielectric_dependent_pbe0": 4.219, "dielectric_dependent_pbe0_with_vibrations": 4.134}, "cations": {"La": {"anions_around": 7.2, "median_bond_angstrom": 2.549}, "Sc": {"anions_around": 5.366, "median_bond_angstrom": 2.119}}, "largest_force_left_ev_angstrom": 0.058, "structure_from_learned_potential": {"lattice_angstrom": [[11.25, 0.0, 0.0], [0.0, 11.25, 0.0], [0.0, 0.0, 11.25]], "sites_fractional": [["O", 0.6691, 0.5214, 0.7702], ["O", 0.8652, 0.5982, 0.0078], ["O", 0.0498, 0.8671, 0.3973], ["Sc", 0.3633, 0.1554, 0.1356], ["N", 0.5645, 0.9118, 0.3377], ["O", 0.7269, 0.1299, 0.3692], ["Sc", 0.6675, 0.3441, 0.1819], ["Sc", 0.1944, 0.9101, 0.2852], ["Sc", 0.3565, 0.7875, 0.6611], ["O", 0.7199, 0.175, 0.1118], ["Sc", 0.0849, 0.2363, 0.0809], ["O", 0.4248, 0.2983, 0.7098], ["N", 0.1703, 0.3946, 0.7181], ["Sc", 0.9283, 0.8093, 0.2779], ["Sc", 0.2693, 0.4582, 0.0997], ["O", 0.0815, 0.8047, 0.1735], ["Sc", 0.8458, 0.1967, 0.9295], ["Sc", 0.302, 0.3034, 0.8492], ["O", 0.5068, 0.0363, 0.8129], ["O", 0.6596, 0.2475, 0.8656], ["Sc", 0.5953, 0.2779, 0.4446], ["Sc", 0.5872, 0.0684, 0.2408], ["Sc", 0.7042, 0.6036, 0.1027], ["Sc", 0.5171, 0.5427, 0.3571], ["N", 0.9235, 0.3705, 0.5135], ["N", 0.779, 0.5796, 0.5446], ["Sc", 0.63, 0.6369, 0.6227], ["O", 0.2615, 0.7777, 0.5049], ["O", 0.9364, 0.3371, 0.004], ["N", 0.1168, 0.5461, 0.1445], ["La", 0.3195, 0.9905, 0.8993], ["O", 0.1479, 0.8692, 0.9502], ["O", 0.169, 0.3572, 0.9676], ["O", 0.8947, 0.9564, 0.1609], ["Sc", 0.5868, 0.1038, 0.9655], ["N", 0.9888, 0.9615, 0.6947], ["Sc", 0.1013, 0.3427, 0.5508], ["N", 0.1957, 0.0499, 0.161], ["O", 0.0804, 0.1628, 0.5826], ["La", 0.3221, 0.1141, 0.5922], ["N", 0.618, 0.4482, 0.0542], ["O", 0.4206, 0.7936, 0.8438], ["O", 0.9225, 0.2579, 0.7695], ["Sc", 0.6052, 0.1728, 0.7033], ["Sc", 0.8417, 0.4819, 0.3947], ["Sc", 0.3557, 0.3394, 0.3311], ["La", 0.8714, 0.159, 0.5379], ["N", 0.5377, 0.6839, 0.4684], ["O", 0.0503, 0.73, 0.6298], ["N", 0.007, 0.1102, 0.9571], ["Sc", 0.1544, 0.583, 0.676], ["O", 0.8152, 0.468, 0.2109], ["Sc", 0.5735, 0.4118, 0.8911], ["Sc", 0.0645, 0.8213, 0.7961], ["O", 0.6971, 0.2945, 0.5983], ["O", 0.2303, 0.0174, 0.4274], ["Sc", 0.3459, 0.6196, 0.8686], ["Sc", 0.9504, 0.4824, 0.1057], ["N", 0.4903, 0.007, 0.0933], ["O", 0.6596, 0.4206, 0.3543], ["O", 0.2499, 0.2687, 0.4579], ["O", 0.4634, 0.9081, 0.5792], ["Sc", 0.6163, 0.9861, 0.51], ["La", 0.1772, 0.6255, 0.344], ["O", 0.3545, 0.5096, 0.2707], ["O", 0.1572, 0.6494, 0.8527], ["O", 0.5761, 0.6528, 0.2266], ["O", 0.4614, 0.4052, 0.4732], ["Sc", 0.6695, 0.7658, 0.3428], ["O", 0.2308, 0.905, 0.7098], ["Sc", 0.8003, 0.643, 0.8487], ["Sc", 0.4226, 0.8217, 0.4208], ["N", 0.4967, 0.2278, 0.2675], ["Sc", 0.5929, 0.8587, 0.8412], ["O", 0.9018, 0.8012, 0.8794], ["O", 0.7078, 0.7752, 0.7191], ["O", 0.3931, 0.4544, 0.9174], ["Sc", 0.1573, 0.1692, 0.3205], ["Sc", 0.85, 0.1167, 0.227], ["O", 0.7814, 0.7549, 0.1937], ["N", 0.7287, 0.9876, 0.9144], ["Sc", 0.8162, 0.4283, 0.6554], ["N", 0.2438, 0.2888, 0.1969], ["Sc", 0.057, 0.9713, 0.0659], ["O", 0.1898, 0.5034, 0.5076], ["O", 0.9268, 0.5227, 0.7713], ["O", 0.8081, 0.8368, 0.4322], ["O", 0.9539, 0.6365, 0.373], ["O", 0.5206, 0.1377, 0.5352], ["Sc", 0.0559, 0.1192, 0.7637], ["Sc", 0.1428, 0.6956, 0.0377], ["Sc", 0.0316, 0.3944, 0.8418], ["Sc", 0.793, 0.854, 0.0245], ["O", 0.3227, 0.7907, 0.2706], ["La", 0.4673, 0.791, 0.1161], ["N", 0.3441, 0.601, 0.6864], ["Sc", 0.8185, 0.9353, 0.7542], ["O", 0.314, 0.6558, 0.0449], ["N", 0.9962, 0.2071, 0.2517], ["O", 0.3983, 0.1994, 0.9695], ["Sc", 0.1235, 0.8992, 0.5533], ["Sc", 0.3491, 0.4334, 0.6117], ["O", 0.2341, 0.1395, 0.7892], ["Sc", 0.8995, 0.715, 0.5252], ["N", 0.7249, 0.0452, 0.6424], ["N", 0.6544, 0.7404, 0.9732]]}, "structure_after_r2scan": {"lattice_angstrom": [[11.188, 0.155, -0.07], [0.155, 11.185, 0.022], [-0.07, 0.022, 11.265]], "sites_fractional": [["O", 0.6699, 0.5201, 0.7685], ["O", 0.875, 0.5976, 0.01], ["O", 0.0336, 0.9221, 0.3904], ["Sc", 0.3679, 0.1492, 0.137], ["N", 0.5624, 0.9135, 0.344], ["O", 0.7357, 0.1311, 0.3658], ["Sc", 0.6678, 0.3434, 0.1805], ["Sc", 0.1906, 0.915, 0.2826], ["Sc", 0.3494, 0.7861, 0.6575], ["O", 0.7261, 0.1771, 0.1086], ["Sc", 0.0926, 0.2318, 0.076], ["O", 0.4303, 0.2988, 0.7128], ["N", 0.1699, 0.3918, 0.7176], ["Sc", 0.925, 0.817, 0.2874], ["Sc", 0.2741, 0.4561, 0.0978], ["O", 0.0789, 0.7998, 0.1832], ["Sc", 0.8447, 0.2028, 0.9283], ["Sc", 0.3045, 0.304, 0.8485], ["O", 0.5044, 0.035, 0.814], ["O", 0.6604, 0.2473, 0.8651], ["Sc", 0.6014, 0.273, 0.442], ["Sc", 0.5958, 0.0633, 0.2427], ["Sc", 0.7104, 0.6037, 0.1053], ["Sc", 0.5171, 0.5417, 0.3592], ["N", 0.9239, 0.3672, 0.5125], ["N", 0.7696, 0.576, 0.5386], ["Sc", 0.6246, 0.636, 0.6237], ["O", 0.249, 0.7838, 0.5022], ["O", 0.938, 0.3373, 0.9987], ["N", 0.1187, 0.5422, 0.1468], ["La", 0.318, 0.9888, 0.9019], ["O", 0.1475, 0.8646, 0.9524], ["O", 0.1708, 0.3582, 0.9669], ["O", 0.8929, 0.9586, 0.1568], ["Sc", 0.5869, 0.1036, 0.965], ["N", 0.9842, 0.9671, 0.695], ["Sc", 0.1024, 0.3386, 0.551], ["N", 0.1959, 0.0486, 0.1521], ["O", 0.0885, 0.1523, 0.578], ["La", 0.3258, 0.1085, 0.5934], ["N", 0.626, 0.4496, 0.0493], ["O", 0.4192, 0.791, 0.8437], ["O", 0.9232, 0.263, 0.766], ["Sc", 0.6033, 0.1764, 0.7021], ["Sc", 0.841, 0.4821, 0.3942], ["Sc", 0.3594, 0.3354, 0.3312], ["La", 0.8732, 0.1483, 0.5408], ["N", 0.5271, 0.6863, 0.4697], ["O", 0.0459, 0.7357, 0.6288], ["N", 0.0084, 0.1089, 0.9515], ["Sc", 0.1505, 0.5819, 0.6735], ["O", 0.8159, 0.4732, 0.2119], ["Sc", 0.5742, 0.4135, 0.8876], ["Sc", 0.0649, 0.8218, 0.7956], ["O", 0.6988, 0.2917, 0.5989], ["O", 0.2513, 0.0166, 0.4176], ["Sc", 0.3408, 0.6211, 0.8693], ["Sc", 0.9543, 0.4744, 0.1106], ["N", 0.4975, 0.0024, 0.0942], ["O", 0.662, 0.417, 0.353], ["O", 0.2518, 0.2683, 0.4576], ["O", 0.4599, 0.9077, 0.5858], ["Sc", 0.617, 0.9763, 0.5186], ["La", 0.1801, 0.6239, 0.3403], ["O", 0.3578, 0.5055, 0.2678], ["O", 0.153, 0.646, 0.8511], ["O", 0.5795, 0.649, 0.2285], ["O", 0.4644, 0.4033, 0.4728], ["Sc", 0.6658, 0.7626, 0.3488], ["O", 0.2255, 0.9077, 0.7098], ["Sc", 0.8003, 0.6419, 0.8516], ["Sc", 0.4141, 0.8332, 0.4205], ["N", 0.5032, 0.2256, 0.2659], ["Sc", 0.5911, 0.8585, 0.8398], ["O", 0.9043, 0.8001, 0.8805], ["O", 0.7082, 0.7738, 0.7163], ["O", 0.3928, 0.4549, 0.9202], ["Sc", 0.1585, 0.1716, 0.3207], ["Sc", 0.8574, 0.1203, 0.2259], ["O", 0.7787, 0.7608, 0.2003], ["N", 0.7264, 0.984, 0.9154], ["Sc", 0.8151, 0.4232, 0.6549], ["N", 0.2471, 0.2845, 0.1977], ["Sc", 0.0534, 0.9697, 0.0625], ["O", 0.1883, 0.5009, 0.5077], ["O", 0.9267, 0.5279, 0.7636], ["O", 0.7995, 0.8376, 0.4449], ["O", 0.9561, 0.6473, 0.3814], ["O", 0.5232, 0.1357, 0.5341], ["Sc", 0.0575, 0.1213, 0.7653], ["Sc", 0.1334, 0.6915, 0.0386], ["Sc", 0.0313, 0.3989, 0.8412], ["Sc", 0.7926, 0.8528, 0.0264], ["O", 0.322, 0.791, 0.2702], ["La", 0.4641, 0.7868, 0.1165], ["N", 0.3409, 0.599, 0.6864], ["Sc", 0.8171, 0.9334, 0.758], ["O", 0.3083, 0.6552, 0.0457], ["N", 0.0001, 0.2172, 0.241], ["O", 0.3982, 0.198, 0.9726], ["Sc", 0.1116, 0.9104, 0.5526], ["Sc", 0.3495, 0.4317, 0.6085], ["O", 0.2359, 0.1415, 0.7906], ["Sc", 0.8893, 0.7101, 0.5357], ["N", 0.7239, 0.0445, 0.6461], ["N", 0.6585, 0.7374, 0.9711]]}, "run_times": ["r²SCAN and HSE06 on the channel's crystal in our DFT code (4 atoms): 11 s on 16 vCPUs (Intel Xeon).", "melt, quench and vibrations of the glass with PET-MAD, 6 runs (106 atoms): 1,883 to 1,983 s each on 4 vCPUs (AMD EPYC).", "r²SCAN relaxation of the glass in our DFT code, 6 runs (106 atoms): 200 to 492 s each on 16 vCPUs (AMD EPYC, Intel Xeon).", "levels of the glass in our DFT code, once with HSE06 and twice with dielectric-dependent PBE0, 6 runs (106 atoms): 253 to 581 s each on 16 vCPUs (AMD EPYC, Intel Xeon).", "melt and quench of the insulator on the channel with PET-MAD, 10 runs (291 atoms): 718 to 1,603 s each on 16 vCPUs (AMD EPYC, Intel Xeon).", "r²SCAN relaxation of the stack in our DFT code, 10 runs (381 atoms): 400 to 1,155 s each on 16 vCPUs (AMD EPYC, Intel Xeon)."]}